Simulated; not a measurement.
{"material": "HfO2 with Sn on 6.25% of the cation sites, as a (001) film at 0% biaxial strain", "wanted": "its permittivity, stiffness and piezoelectric constants", "series": ["HfO2 with 2 X on cation sites, in a cell of 32 formula units, as a (001) film at 0% strain: the element X changes", "Fluorite oxides with 2 Sn on cation sites, in a cell of 32 formula units, as a (001) film at 0% strain: the host changes", "HfO2 with 2 Sn on cation sites, in a cell of 32 formula units, as a (001) film: the strain changes"], "method": "Plane-wave PAW DFT in our DFT code, at 0 K, in a neutral periodic cell of 32 formula units, Hf30Sn2O64, with a smooth cutoff centred at 570 eV (510 in HSE06). Structures were searched with the learned potential PET-MAD, and relaxed on the forces of r²SCAN+rVV10. The cations are in one fixed quasi-random arrangement. The search for the tetragonal phase leans against forms in which Hf and Zr lose their eighth bond, so such a form can lie lower. The film is a bulk cell with no surfaces, whose plane is held at this strain from the same composition's stress-free polar phase (positive is tensile). It can stretch and shear out of that plane. The other phases are clamped to that plane, each in the lowest of the orientations that fit it best. One that wasn't found may last in an orientation that fits less well. Values in r²SCAN, PBEsol and LDA are each relaxed again in that functional, on its own lattice. Gaps are between the last filled and the first empty level on four k-points that include Γ, after a search for lower electronic states, and HSE06's are on the r²SCAN+rVV10 structures. Optical permittivities and Born charges are by perturbation theory, on k-points that our DFT code refines. The ions' harmonic response, the stiffness and the Berry phases are by finite differences on the k-point (¼, ¼, ¼).", "definitions": "Permittivities are relative and at fixed strain, stiffnesses are at fixed field, and piezoelectric constants are the proper ones. All are those of one domain, with no part from moving walls, hopping defects or a change of phase. Axes 1, 2 and 3 are x, y and z, which lie along or near each cell's a, b and c. In the polar phase a is the long axis, and c points along the polarisation as counted from the fluorite structure. The tetragonal phase has a cell like the fluorite's, and its fourfold axis is that of its largest shift, which is usually a. d33f is along the normal of the film, with the plane across it clamped. A mean is a third of the trace. Stiffnesses are the slopes of the stress in the strained state, and C13 is that of σ3. The effective polar frequency is that at which one vibration with all the Born charges' strength would give the ions' part of the permittivity. The shifts are means along axis 3, for a field or a strain along it, and linearity is tested only there. Coordinations are Hoppe's effective ones.", "known_errors": ["Mean errors of r²SCAN+rVV10 against measurements at room temperature, with marks that were set beforehand: monoclinic and polar fluorites' static permittivity, 17% on 4 values (mark 25%); bulk yttria-stabilised zirconia's static permittivity, 21% on 4 values (mark 20%) and 44% on 1 change with doping, which misses; doped tetragonal and cubic films' static permittivity, 41% on 6 values (mark 25%), which misses; yttria-stabilised zirconia's optical permittivity, 9% on 1 value (mark 10%).", "For HfO2 and its alloys alone, the sizes were off by these amounts: static permittivity −31 to +145% (8 values).", "For ZrO2 and its alloys alone, the sizes were off by these amounts: static permittivity −11 to +27% (6 values); optical permittivity +9% (1 value).", "Laboratories differ by up to about half on these permittivities. Stiffnesses, piezoelectric constants, strained films and uncompensated vacancies weren't checked against measurements.", "Against denser k-meshes, in one or two doped cells, the semilocal permittivities, stiffnesses and e33 moved by 0.2% at most, and the shears' e by under 2%, but the one k-point splits tetragonal HfO2's two equal principal values by up to 6%.", "In 16 polar cells VASP, along our DFT code's patterns of shifts, differed on average by 2.9% in the ions' part of ε33, 3.7% in e33 and 0.6% in C33.", "In 3 doped hafnias, the standard deviation between two or three quasi-random arrangements was 0 to 2% in the monoclinic phase's mean static permittivity, 1 to 5% in the polar one's, 18 to 39% in the tetragonal one's and 7 to 43% in e33.", "In 5 doped zirconias, the standard deviation between two or three quasi-random arrangements was 0 to 1% in the monoclinic phase's mean static permittivity, 1 to 10% in the polar one's, 2 to 7% in the tetragonal one's and 3 to 32% in e33."], "doubts": ["Some of these results are doubtful; see the notes after them."], "phases": {"polar orthorhombic (Pca2₁)": {"mean_static_permittivity": {"r²SCAN+rVV10": 20.9, "r²SCAN": 21.7, "PBEsol": 22.2, "LDA": 21.0}, "static_permittivity_normal_to_the_film": {"r²SCAN+rVV10": 21.8, "r²SCAN": 22.9, "PBEsol": 22.8, "LDA": 21.2}, "static_permittivity_11_22_33": {"r²SCAN+rVV10": [18.4, 22.4, 21.8], "r²SCAN": [18.8, 23.5, 22.9], "PBEsol": [19.6, 24.4, 22.8], "LDA": [18.7, 23.0, 21.2]}, "mean_optical_permittivity": {"r²SCAN+rVV10": 4.73, "r²SCAN": 4.7, "PBEsol": 5.14, "LDA": 5.16}, "e33_C_per_m2": {"r²SCAN+rVV10": -1.61, "r²SCAN": -1.63, "PBEsol": -1.54, "LDA": -1.6}, "e31_C_per_m2": {"r²SCAN+rVV10": -2.0, "r²SCAN": -2.53, "PBEsol": -1.95, "LDA": -1.54}, "e32_C_per_m2": {"r²SCAN+rVV10": -1.56, "r²SCAN": -1.68, "PBEsol": -1.51, "LDA": -1.42}, "e15_C_per_m2": {"r²SCAN+rVV10": -0.32, "r²SCAN": -0.42, "PBEsol": -0.3, "LDA": -0.21}, "e24_C_per_m2": {"r²SCAN+rVV10": 0.55, "r²SCAN": 0.52, "PBEsol": 0.6, "LDA": 0.64}, "d33f_pm_per_V": {"r²SCAN+rVV10": -4.03, "r²SCAN": -4.12, "PBEsol": -4.03, "LDA": -4.01}, "C11_C22_C33_GPa": {"r²SCAN+rVV10": [380, 413, 401], "r²SCAN": [337, 408, 399], "PBEsol": [363, 393, 383], "LDA": [411, 414, 399]}, "C23_C13_C12_GPa": {"r²SCAN+rVV10": [130, 104, 147], "r²SCAN": [126, 86, 128], "PBEsol": [127, 104, 142], "LDA": [137, 125, 165]}, "C44_C55_C66_GPa": {"r²SCAN+rVV10": [98, 93, 139], "r²SCAN": [96, 84, 132], "PBEsol": [91, 86, 130], "LDA": [96, 97, 141]}, "gap_eV": {"r²SCAN+rVV10": 4.47, "r²SCAN": 4.46, "PBEsol": 3.75, "LDA": 3.82, "HSE06": 5.58}, "lattice_constants_A": {"r²SCAN+rVV10": [5.235, 5.015, 5.046], "r²SCAN": [5.255, 5.027, 5.062], "PBEsol": [5.234, 5.017, 5.046], "LDA": [5.186, 4.977, 5.001]}, "what_explains_them_in_r²SCAN+rVV10": {"angles_deg": [90.2, 90.0, 90.0], "volume_per_cation_site_A3": 33.12, "density_g_per_cm3": 10.365, "by_element": {"Sn": {"coordination": 6.6, "bond_A": 2.116, "bader_charge_e": 2.6, "mean_born_charge_e": 4.55, "shift_against_O_pm_per_MV_per_cm": 0.77, "shift_against_O_pm_per_percent_of_strain": -1.53}, "Hf": {"coordination": 6.8, "bond_A": 2.131, "bader_charge_e": 2.73, "mean_born_charge_e": 5.19, "shift_against_O_pm_per_MV_per_cm": 0.68, "shift_against_O_pm_per_percent_of_strain": -1.09}, "O": {"coordination": 3.4, "bond_A": 2.129, "bader_charge_e": -1.36, "mean_born_charge_e": -2.58}}, "mean_stress_in_the_plane_GPa": 0.0, "anions'_mean_polar_shift_A": 0.281, "effective_polar_frequency_per_cm": 310, "ions'_part_of_the_permittivity_33": {"linear": 17.1, "between fields of ±1 MV/cm": 17.1}, "with_the_ions_clamped": {"e33_C_per_m2": 0.6, "C33_GPa": 453}, "ions'_part_of_e33_C_per_m2": {"linear": -2.21, "between strains of ±0.5%": -2.22}}}, "tetragonal (P4₂/nmc)": {"orientation": "It has its fourfold axis in the film's plane.", "mean_static_permittivity": {"r²SCAN+rVV10": 39.0, "r²SCAN": 38.0, "PBEsol": 39.5, "LDA": 46.4}, "static_permittivity_normal_to_the_film": {"r²SCAN+rVV10": 56.6, "r²SCAN": 51.9, "PBEsol": 54.9, "LDA": 77.3}, "static_permittivity's_principal_values": {"r²SCAN+rVV10": [17.1, 43.2, 56.7], "r²SCAN": [17.2, 44.9, 52.0], "PBEsol": [18.2, 45.3, 54.9], "LDA": [17.9, 43.8, 77.4]}, "mean_optical_permittivity": {"r²SCAN+rVV10": 4.69, "r²SCAN": 4.66, "PBEsol": 5.1, "LDA": 5.12}, "gap_eV": {"r²SCAN+rVV10": 4.8, "r²SCAN": 4.82, "PBEsol": 4.1, "LDA": 4.1, "HSE06": 5.94}, "lattice_constants_A": {"r²SCAN+rVV10": [5.235, 5.015, 5.081], "r²SCAN": [5.255, 5.027, 5.095], "PBEsol": [5.234, 5.017, 5.081], "LDA": [5.186, 4.977, 5.035]}, "share_of_Hf_and_Zr_with_eight_bonds_of_those_that_vacancies_allow": {"r²SCAN+rVV10": 0.4, "r²SCAN": 0.4, "PBEsol": 0.4, "LDA": 0.4}, "what_explains_them_in_r²SCAN+rVV10": {"angles_deg": [91.4, 90.0, 90.0], "volume_per_cation_site_A3": 33.34, "density_g_per_cm3": 10.297, "by_element": {"Sn": {"coordination": 5.9, "bond_A": 2.051, "bader_charge_e": 2.61, "mean_born_charge_e": 4.37, "shift_against_O_pm_per_MV_per_cm": 2.0}, "Hf": {"coordination": 6.4, "bond_A": 2.124, "bader_charge_e": 2.74, "mean_born_charge_e": 5.23, "shift_against_O_pm_per_MV_per_cm": 2.47}, "O": {"coordination": 3.2, "bond_A": 2.119, "bader_charge_e": -1.36, "mean_born_charge_e": -2.59}}, "mean_stress_in_the_plane_GPa": -1.2, "anions'_mean_tetragonal_shift_along_a_b_c_A": [0.31, 0.0, 0.01], "effective_polar_frequency_per_cm": 212, "ions'_part_of_the_permittivity_33": {"linear": 51.7, "between fields of ±1 MV/cm": 56.4}}}, "monoclinic (P2₁/c)": {"orientation": "It has its long axis (when stress-free) along the film's normal and its twofold axis in the film's plane.", "mean_static_permittivity": {"r²SCAN+rVV10": 17.2, "r²SCAN": 17.6, "PBEsol": 18.1, "LDA": 17.3}, "static_permittivity_normal_to_the_film": {"r²SCAN+rVV10": 14.6, "r²SCAN": 14.9, "PBEsol": 15.2, "LDA": 14.5}, "static_permittivity's_principal_values": {"r²SCAN+rVV10": [14.2, 18.4, 19.0], "r²SCAN": [14.5, 19.0, 19.4], "PBEsol": [14.9, 19.4, 20.2], "LDA": [14.2, 18.4, 19.4]}, "mean_optical_permittivity": {"r²SCAN+rVV10": 4.6, "r²SCAN": 4.57, "PBEsol": 4.99, "LDA": 5.01}, "gap_eV": {"r²SCAN+rVV10": 4.38, "r²SCAN": 4.33, "PBEsol": 3.67, "LDA": 3.72, "HSE06": 5.47}, "lattice_constants_A": {"r²SCAN+rVV10": [5.235, 5.015, 5.243], "r²SCAN": [5.255, 5.027, 5.275], "PBEsol": [5.234, 5.017, 5.259], "LDA": [5.186, 4.977, 5.207]}, "what_explains_them_in_r²SCAN+rVV10": {"angles_deg": [98.5, 90.0, 90.0], "volume_per_cation_site_A3": 34.03, "density_g_per_cm3": 10.088, "by_element": {"Sn": {"coordination": 6.6, "bond_A": 2.115, "bader_charge_e": 2.61, "mean_born_charge_e": 4.54, "shift_against_O_pm_per_MV_per_cm": 0.49}, "Hf": {"coordination": 6.7, "bond_A": 2.126, "bader_charge_e": 2.72, "mean_born_charge_e": 5.13, "shift_against_O_pm_per_MV_per_cm": 0.4}, "O": {"coordination": 3.4, "bond_A": 2.125, "bader_charge_e": -1.36, "mean_born_charge_e": -2.54}}, "mean_stress_in_the_plane_GPa": -0.4, "effective_polar_frequency_per_cm": 346, "ions'_part_of_the_permittivity_33": {"linear": 10.2, "between fields of ±1 MV/cm": 10.2}}}}, "r²SCAN+rVV10_structure_of_the_polar_phase": {"cell_A": [[10.47, 0.0, 0.0], [0.0, 10.031, 0.0], [0.0, -0.038, 10.092]], "fractional_positions": {"Sn": "0.9807 0.9935 0.9953; 0.7688 0.4938 0.7450", "Hf": "0.9835 0.9912 0.5010; 0.0155 0.7591 0.7503; 0.0172 0.7593 0.2500; 0.9829 0.4905 0.0008; 0.9855 0.4918 0.4986; 0.0166 0.2599 0.7494; 0.0160 0.2571 0.2501; 0.7644 0.9912 0.7496; 0.7673 0.9911 0.2497; 0.7341 0.7570 0.0003; 0.7332 0.7599 0.4993; 0.7669 0.4910 0.2514; 0.7329 0.2598 0.0000; 0.7343 0.2585 0.5003; 0.4845 0.9903 0.0005; 0.4835 0.9919 0.5004; 0.5151 0.7574 0.7494; 0.5165 0.7583 0.2503; 0.4838 0.4904 0.0010; 0.4835 0.4918 0.5007; 0.5155 0.2589 0.7514; 0.5167 0.2585 0.2510; 0.2663 0.9916 0.7515; 0.2664 0.9907 0.2503; 0.2340 0.7581 0.0016; 0.2338 0.7592 0.5008; 0.2659 0.4917 0.7508; 0.2662 0.4905 0.2501; 0.2341 0.2571 0.9998; 0.2342 0.2586 0.5000", "O": "0.8666 0.8562 0.8750; 0.8821 0.8543 0.6249; 0.8671 0.8544 0.3744; 0.8855 0.8560 0.1240; 0.9335 0.5896 0.8189; 0.8162 0.5900 0.5650; 0.9353 0.5885 0.3182; 0.8159 0.5891 0.0705; 0.8646 0.3564 0.8740; 0.8832 0.3563 0.6245; 0.8678 0.3539 0.3749; 0.8831 0.3542 0.1248; 0.9334 0.0906 0.8156; 0.8151 0.0888 0.5687; 0.9345 0.0885 0.3200; 0.8161 0.0893 0.0684; 0.6164 0.8921 0.8746; 0.6318 0.8962 0.6246; 0.6171 0.8958 0.3748; 0.6345 0.8938 0.1249; 0.6839 0.6593 0.8177; 0.5657 0.6617 0.5681; 0.6843 0.6610 0.3183; 0.5660 0.6602 0.0689; 0.6138 0.3922 0.8778; 0.6346 0.3966 0.6288; 0.6174 0.3950 0.3773; 0.6332 0.3952 0.1270; 0.6828 0.1594 0.8193; 0.5657 0.1631 0.5683; 0.6850 0.1611 0.3185; 0.5668 0.1597 0.0702; 0.3658 0.8546 0.8754; 0.3827 0.8554 0.6254; 0.3671 0.8549 0.3755; 0.3850 0.8546 0.1253; 0.4333 0.5891 0.8197; 0.3161 0.5900 0.5698; 0.4344 0.5887 0.3192; 0.3154 0.5883 0.0698; 0.3653 0.3549 0.8752; 0.3836 0.3557 0.6255; 0.3671 0.3551 0.3755; 0.3835 0.3538 0.1254; 0.4341 0.0888 0.8199; 0.3158 0.0895 0.5699; 0.4346 0.0894 0.3197; 0.3166 0.0883 0.0688; 0.1151 0.8966 0.8789; 0.1325 0.8956 0.6273; 0.1171 0.8951 0.3770; 0.1365 0.8913 0.1280; 0.1831 0.6625 0.8186; 0.0659 0.6614 0.5690; 0.1844 0.6601 0.3200; 0.0662 0.6590 0.0690; 0.1163 0.3956 0.8751; 0.1336 0.3957 0.6245; 0.1174 0.3944 0.3745; 0.1329 0.3921 0.1249; 0.1839 0.1615 0.8180; 0.0653 0.1620 0.5680; 0.1844 0.1604 0.3190; 0.0664 0.1581 0.0683"}}, "notes_on_the_results": {"doubts": ["In every method the tetragonal cell has distorted with the cell's own period, and only 40% of the Hf and Zr that could have eight bonds keep them. That can halve its permittivity."]}, "run_times": ["one phase's search with PET-MAD, and its r²SCAN+rVV10 relaxations in our DFT code, 3 runs (96 atoms): 221 to 1,006 s each on 4 vCPUs (AMD EPYC).", "one phase's search with PET-MAD, and its r²SCAN+rVV10 relaxations in our DFT code, 3 runs (96 atoms): 183 to 696 s each on 8 vCPUs (AMD EPYC).", "one phase's r²SCAN+rVV10 relaxations in our DFT code as a clamped film, with starts and steps from PET-MAD, 3 runs (96 atoms): 151 to 568 s each on 8 vCPUs (AMD EPYC).", "r²SCAN+rVV10 relaxations and responses to fields and strains, for 3 phases, in our DFT code (96 atoms): 6,108 s on 16 vCPUs (AMD EPYC 9755).", "the phases relaxed again in r²SCAN, in our DFT code, with steps from PET-MAD (96 atoms): 184 s on 8 vCPUs (Intel Xeon).", "r²SCAN relaxations and responses to fields and strains, for 3 phases, in our DFT code (96 atoms): 2,178 s on 16 vCPUs (AMD EPYC).", "the phases relaxed again in PBEsol, in our DFT code, with steps from PET-MAD (96 atoms): 157 s on 8 vCPUs (Intel Xeon).", "PBEsol relaxations and responses to fields and strains, for 3 phases, in our DFT code (96 atoms): 1,788 s on 16 vCPUs (Intel Xeon).", "the phases relaxed again in LDA, in our DFT code, with steps from PET-MAD (96 atoms): 381 s on 8 vCPUs (Intel Xeon).", "LDA relaxations and responses to fields and strains, for 3 phases, in our DFT code (96 atoms): 2,334 s on 16 vCPUs (Intel Xeon).", "HSE06 single points in our DFT code, with a search for lower electronic states (96 atoms): 30 s on one H100."]}